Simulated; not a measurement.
{"formula": "Na3PaF7", "space_group": "Cm", "property": "effective masses", "method": {"name": "r²SCAN without spin–orbit coupling or phonons, as the bare bands' conductivity masses, averaged over each edge's carriers at 300 K", "program": "The DFT code and BoltzTraP2 26.3.1"}, "notes": ["A carrier's mass is the harmonic mean over directions.", "The distance to the next band is the least at one k-point, among the states within 0.1 eV of the edge.", "A density-of-states mass is that of one band with both spins which would hold as many carriers.", "The moments are held in their order, which a real crystal may have lost at 300 K. Another order, even of nearly the same energy, can halve or double a heavy mass.", "Values are capped at 50 mₑ. A heavier mass is only rough, and the interpolation's noise can make it far too light.", "In reality an actinide's 5f bands are much changed by spin–orbit coupling and by correlation, which are left out, so the figures for any edge that is made of them are only a rough guide.", "Coordinates of k are in the reciprocal axes of the conventional cell.", "The remaining notes are on the crystal's structure and ground state.", "Few compounds of Pa have been made, so a missing competing phase is likelier than usual.", "A partly filled 5f shell has several states in r²SCAN, and a calculation can end in one that is up to 0.1 eV per atom above the lowest, with another gap and another ranking of the magnetic orders.", "r²SCAN puts the filled 5f levels of protactinium too high and the empty ones too low, so the real gap may be much wider than r²SCAN's, as it was by 1.5 to 2 eV in our tests of three dioxides.", "With spin–orbit coupling a gap in r²SCAN is usually too narrow, so it needn't be nearer the real one than the gap without.", "r²SCAN can choose the wrong magnetic order, or give one to a crystal that really has none."], "caution": "Some of these results are doubtful; see the notes after them.", "values": {"electron_mass_mₑ": "over 50", "electron_masses_by_direction_mₑ": {"at 7° from c": "over 50", "along b": "over 50", "at 7° from the normal to the bc plane": "over 50"}, "electron_density_of_states_mass_mₑ": 35, "effective_density_of_conduction_states_at_300_K_per_cm3": 5.1e+21, "conduction_bottom_at": "zone-boundary point k = (0.5, 0.5, 0)", "distance_to_the_next_conduction_band_of_its_spin_eV": 0.0, "distance_to_the_conduction_bottom_of_the_other_spin_eV": 0.13, "hole_mass_mₑ": "over 50", "hole_masses_by_direction_mₑ": {"at 5° from the normal to the bc plane": "over 50", "along b": "over 50", "at 5° from c": "over 50"}, "hole_density_of_states_mass_mₑ": 24, "effective_density_of_valence_states_at_300_K_per_cm3": 3e+21, "valence_top_at": "zone-boundary point k = (0, 1, 0)", "distance_to_the_next_valence_band_of_its_spin_eV": "over 3", "distance_to_the_valence_top_of_the_other_spin_eV": "over 3"}, "structure": {"cell": {"a": 7.798, "b": 7.989, "c": 6.58, "beta": 125.06}, "sites": [["Na", "2a", 0, 0, 0], ["Na", "4b", 0.025, 0.2707, 0.5835], ["Pa", "2a", 0.4822, 0, 0.0488], ["F", "2a", 0.1233, 0, 0.7599], ["F", "2a", 0.3583, 0, 0.2868], ["F", "2a", 0.6652, 0, 0.8818], ["F", "4b", 0.1759, 0.3055, 0.3279], ["F", "4b", 0.39, 0.241, 0.8287]], "relaxed_in": "r²SCAN", "starting_structure": "a calculated one from the Alexandria database"}, "ground_state": {"method": "r²SCAN", "program": "dft", "energy_above_hull_meV_per_atom": 40, "magnetic_order": "ferromagnetic", "kind_of_order_is_decided_in_this_method": false}, "notes_on_the_results": {"notes": ["Electrons, whose edge lies at the zone-boundary point k = (0.5, 0.5, 0): 130 mₑ at 7° from c, 380 along b and 820 at 7° from the normal to the bc plane, with a harmonic mean of 260. Their density-of-states mass, that of one band with both spins which would hold as many carriers as all their valleys do, is 34.6 mₑ. At the edge's own wavevector, the next band of its spin lies 0.03 eV higher. Among the states within 0.1 eV of the edge, that vertical distance falls to zero. The other spin's edge lies about 0.13 eV higher.", "Holes, whose edge lies at the zone-boundary point k = (0, 1, 0): 94 mₑ at 5° from the normal to the bc plane, 200 along b and 230 at 5° from c, with a harmonic mean of 150. Their density-of-states mass, that of one band with both spins which would hold as many carriers as all their valleys do, is 24.4 mₑ. At the edge's own wavevector, the next band of its spin lies 5.53 eV lower. Among the states within 0.1 eV of the edge, that vertical distance falls to about 5.30 eV. The other spin's edge lies about 5.34 eV lower.", "HSE06 puts the conduction bottom at Γ, so the electrons' masses may differ from these.", "The gap of these bands, 1.39 eV, is well under HSE06's, 2.97, so their edges may be other states than the real ones, or have other shapes.", "The remaining notes are on the crystal's structure and ground state.", "The ground state's moments on protactinium are the spins alone, without the orbital moments that spin–orbit coupling brings. The real moments on protactinium, and their order, may be quite different, or they may vanish.", "The magnetic order is undecided, since the lowest states are too close to rank with confidence."], "on_the_method": {"known_error": "We have no test on magnets or on bands as narrow as its electrons' and holes', whose masses depend strongly on the functional, and whose real carriers often hop as small polarons."}}, "run_times": {"this_property": ["r²SCAN single point with band energies, 6 runs (11 atoms, 252 k-points, spin-polarised): from 23 s (bands at 2 k-points) to 45 s (bands at 320 k-points) on 16 vCPUs (Intel Xeon), summing to 3.0 min.", "BoltzTraP2, band interpolation and Boltzmann transport (11 atoms, 11 bands, 153 irreducible k-points): 13 s on 4 vCPUs (AMD EPYC).", "Together these used 49 vCPU-minutes."]}}